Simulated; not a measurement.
{"material": "Bi(0001) on YVO₄(100) (zircon structure)", "family": "metal films on oxides and halides", "design": {"metal": "Bi(0001)", "substrate": "YVO4(100)"}, "interface": "Bi(0001) on YVO₄(100) (zircon structure)", "metal_structure": "α-arsenic", "model": "A clean film on a clean face, at 0 K. It is strained to a common cell with at least six of its atoms to a layer, and never to a smaller one or a multiple of that, even where the two lattices match, so it usually meets the face at many different sites. The work of adhesion is the work to part them, or twice the metal's surface energy if that is less. The contact angle follows from it by the Young–Dupré equation.", "method": "r²SCAN+rVV10 with PAW at 450 eV, in the DFT code. The learned potential PET-MAD searched for the face's reconstruction and the film's placing, and DFT relaxed the lowest that it found, with the ceramic's lower half held and the film's outer layers rigid. There is no dipole correction. Each material's crystal and surface energy, and an insulator's band edges, were calculated once beforehand, and aren't among this design's timed runs.", "check_against_measurements": {"summary": "The work of adhesion was compared with published wetting, mostly read at second hand (Harding 1970, Ogino 1973, Li 1992, Gladkikh 2015, and others). Nearly all is of liquid drops, whose works were divided by 0.78, the median ratio of the liquids' measured tensions to the calculated surface energies. On 46 pairs, changes were 0.73 J/m² off, against 0.84 for predicting none, but changes of substrate alone were no better than predicting none, and Fe, Co and Ni on silica came out about 1 J/m² too low. So the least change is supported only for a change of metal. A single contact angle, fitted to all pairs, does better, at 0.60. Pairs that reacted in the laboratory were left out, though some are allowed here, such as Ti on MgO. The angle was not scored, and the height and the barrier are unchecked. Three pairs that were found later, on Y₂O₃ and BaTiO₃, were missed by 0.4 to 0.6 J/m², and leave those figures nearly as they are. Only 16 of the listed crystals were compared, so the rest are unchecked, as are films of Sb, Bi and compounds.", "properties": {"work of adhesion": {"bar": "missed, with an error in a change of 0.73 J/m² where at most 0.45 was allowed, and 73% of signs right where 80% were needed", "least_change_taken_as_resolved": "0.8 J/m²"}}, "failed": {"a work of adhesion's change between two substrates": "an error in a change of 0.68 J/m², against a bar of 0.45 and 0.60 for predicting no change"}}, "known_limit": "The work to part is the strained film's, while the metal's surface energy is the unstrained one. The contact angle, the cap on the work of adhesion and any interface energy therefore mix the two, and may be biased where the strain changes the film's area by over 5%, as it does in this cell. The size of that bias wasn't calculated.", "warnings": ["A barrier below about 1 eV may be no barrier at all, since r²SCAN's Fermi level stops near its own conduction edge, which lies up to 0.8 eV below HSE06's.", "There is no Hubbard U, and no spin unless the metal is a magnet, so electrons that pass to the oxide's cations are poorly described.", "There is no spin–orbit coupling, which weakens the bonds of metallic bismuth, and lowers the conduction edge of a compound of lead or bismuth.", "To fit the cell, the film is strained by over 7% in one direction, far more than a thick film would hold. The work to part is that strained film's, while the metal's surface energy, which sets the contact angle and caps the work of adhesion, is the unstrained one."], "work_of_adhesion_J_per_m2": 0.33, "work_to_part_J_per_m2": 0.33, "work_to_part_before_sides_relax_J_per_m2": 0.35, "work_to_part_by_PET_MAD_J_per_m2": 0.21, "contact_angle_degrees": 86, "metal_surface_energy_J_per_m2": 0.31, "ceramic_surface_energy_mean_of_both_faces_J_per_m2": 0.79, "first_layer_above_highest_ceramic_atom_angstrom": 2.48, "first_layer_to_nearest_ceramic_atom": {"Bi–O": {"least_angstrom": 3.0, "mean_angstrom": 3.35}, "Bi–Y": {"least_angstrom": 4.07, "mean_angstrom": 4.32}, "Bi–V": {"least_angstrom": 4.0, "mean_angstrom": 4.27}}, "in_the_top_angstrom_of_a_cell_of_the_bare_face": "2 O", "area_angstrom2": 133.7, "film_principal_strains": [0.0405, -0.0926], "angle_as_laid_between_film_shortest_in_plane_bond_and_face_shortest_repeat_degrees": 0.0, "k_mesh": [4, 2, 1], "electron_barrier_with_HSE06_edges_eV": 0.33, "ceramic_HSE06_gap_on_its_mesh_eV": 4.5, "barrier_range_over_the_middle_atoms_eV": 0.16, "barrier_definition": "The bulk's HSE06 conduction edge, lined up on the electrostatic potential at the slab's middle atoms, less the slab's r²SCAN+rVV10 Fermi level. The range is the span of those atoms' line-ups. That span is between single sites of a thin, relaxed slab, and isn't the mean's error. In 173 test designs the innermost atoms alone moved the mean by at most about 0.25 eV.", "bulk_HSE06_and_r2SCAN_edges_seconds_on_16_CPUs": 278, "crystals": ["YVO₄ is indexed in I41/amd, with a = 7.105 Å, c = 6.272 Å, as DFT relaxed it. It started from the Crystallography Open Database's entry 9009764, which PET-MAD relaxed first.", "Bi is indexed in R-3m, with a = 4.521 Å, c = 12.034 Å, as DFT relaxed it. It started from the Crystallography Open Database's entry 9009658, which PET-MAD relaxed first."], "structure_relaxed_by_PET_MAD": {"cell_angstrom": [[0.0, 7.105, 0.0], [-18.815, 0.0, 0.0], [0.0, 0.0, 33.29]], "elements": ["O", "O", "O", "O", "O", "O", "Y", "Y", "Y", "Y", "Y", "Y", "V", "V", "V", "O", "O", "O", "V", "V", "V", "O", "O", "O", "O", "O", "O", "O", "O", "O", "O", "O", "O", "O", "O", "O", "O", "O", "O", "O", "O", "O", "Y", "Y", "Y", "Y", "Y", "Y", "V", "V", "V", "V", "V", "V", "O", "O", "O", "O", "O", "O", "O", "O", "O", "O", "O", "O", "O", "O", "O", "O", "O", "O", "O", "O", "O", "O", "O", "O", "Y", "Y", "Y", "Y", "Y", "Y", "V", "V", "V", "V", "V", "V", "O", "O", "O", "O", "O", "O", "O", "O", "O", "O", "O", "O", "O", "O", "O", "O", "O", "O", "Bi", "Bi", "Bi", "Bi", "Bi", "Bi", "Bi", "Bi", "Bi", "Bi", "Bi", "Bi", "Bi", "Bi", "Bi", "Bi", "Bi", "Bi", "Bi", "Bi", "Bi", "Bi", "Bi", "Bi", "Bi", "Bi", "Bi", "Bi", "Bi", "Bi", "Bi", "Bi", "Bi", "Bi", "Bi", "Bi", "Bi", "Bi", "Bi", "Bi", "Bi", "Bi", "Bi", "Bi", "Bi", "Bi", "Bi", "Bi"], "positions_angstrom": [[-8.239, 0.005, 5.5], [-1.967, 0.005, 5.5], [-14.511, 0.005, 5.5], [-9.009, 3.553, 5.5], [-2.737, 3.553, 5.5], [-15.28, 3.553, 5.5], [-10.937, 3.552, 6.821], [-4.665, 3.552, 6.821], [-17.208, 3.552, 6.821], [-12.583, 0.001, 6.82], [-6.311, 0.001, 6.82], [-0.039, 0.001, 6.82], [-9.393, 0.001, 6.69], [-3.121, 0.001, 6.69], [-15.665, 0.001, 6.69], [-10.536, 5.805, 6.63], [-4.264, 5.805, 6.63], [-16.807, 5.805, 6.63], [-7.854, 3.554, 6.689], [-1.582, 3.554, 6.689], [-14.125, 3.554, 6.689], [-10.537, 1.301, 6.636], [-4.265, 1.301, 6.636], [-16.808, 1.301, 6.636], [-6.709, 2.254, 6.631], [-0.437, 2.254, 6.631], [-12.981, 2.254, 6.631], [-6.71, 4.854, 6.63], [-0.438, 4.854, 6.63], [-12.982, 4.854, 6.63], [-8.335, 7.101, 8.069], [-2.064, 7.101, 8.069], [-14.607, 7.101, 8.069], [-8.91, 3.553, 8.068], [-2.638, 3.553, 8.068], [-15.182, 3.553, 8.068], [-12.072, 7.104, 9.008], [-5.8, 7.104, 9.008], [-18.344, 7.104, 9.008], [-11.448, 3.552, 9.008], [-5.176, 3.552, 9.008], [-17.719, 3.552, 9.008], [-7.84, 0.0, 10.316], [-1.568, 0.0, 10.316], [-14.112, 0.0, 10.316], [-9.408, 3.552, 10.316], [-3.136, 3.552, 10.316], [-15.679, 3.552, 10.316], [-12.544, 3.552, 10.316], [-6.272, 3.552, 10.316], [0.0, 3.552, 10.316], [-10.976, 0.0, 10.316], [-4.704, 0.0, 10.316], [-17.247, 0.0, 10.316], [-7.362, 4.863, 10.316], [-1.09, 4.863, 10.316], [-13.633, 4.863, 10.316], [-9.886, 5.794, 10.316], [-3.614, 5.794, 10.316], [-16.158, 5.794, 10.316], [-7.362, 2.241, 10.316], [-1.09, 2.241, 10.316], [-13.633, 2.241, 10.316], [-9.886, 1.311, 10.316], [-3.614, 1.311, 10.316], [-16.158, 1.311, 10.316], [-11.44, 3.554, 11.637], [-5.172, 3.555, 11.641], [-17.713, 3.546, 11.639], [-12.078, -0.004, 11.639], [-5.805, 0.004, 11.64], [-18.352, 0.003, 11.636], [-8.902, 3.584, 12.593], [-2.636, 3.508, 12.597], [-15.175, 3.553, 12.598], [-8.341, 7.065, 12.598], [-2.074, 7.142, 12.593], [-14.616, 7.106, 12.6], [-10.946, 3.552, 13.792], [-4.672, 3.539, 13.804], [-17.218, 3.56, 13.802], [-12.575, 7.114, 13.803], [-6.306, 7.091, 13.803], [-0.031, 7.105, 13.793], [-9.398, 7.102, 13.96], [-3.126, 7.095, 13.959], [-15.667, 7.108, 13.967], [-7.851, 3.544, 13.959], [-1.58, 3.552, 13.96], [-14.126, 3.557, 13.966], [-10.53, 1.304, 13.968], [-4.262, 1.293, 14.076], [-16.802, 1.309, 14.016], [-6.717, 2.239, 13.976], [-0.444, 2.249, 14.069], [-12.984, 2.257, 14.027], [-10.535, 5.801, 14.061], [-4.26, 5.792, 13.964], [-16.808, 5.808, 14.025], [-6.716, 4.847, 14.072], [-0.448, 4.858, 13.963], [-12.994, 4.864, 14.02], [-8.256, 0.021, 15.187], [-1.975, -0.054, 15.179], [-14.519, 0.016, 15.19], [-9.005, 3.505, 15.178], [-2.725, 3.582, 15.184], [-15.277, 3.568, 15.186], [-20.807, 8.716, 17.661], [-18.443, 12.226, 17.7], [-25.492, 8.686, 17.68], [-23.181, 12.236, 17.683], [-30.227, 8.671, 17.701], [-27.863, 12.268, 17.663], [-34.917, 8.694, 17.693], [-32.568, 12.249, 17.688], [-23.151, 9.759, 19.346], [-20.81, 13.325, 19.3], [-27.855, 9.772, 19.302], [-25.519, 13.315, 19.345], [-32.568, 9.762, 19.343], [-30.216, 13.296, 19.37], [-18.455, 9.745, 19.367], [-34.913, 13.311, 19.344], [-20.8, 10.359, 22.166], [-18.448, 6.807, 22.166], [-25.504, 10.359, 22.166], [-23.152, 6.807, 22.166], [-30.208, 10.359, 22.166], [-27.856, 6.807, 22.166], [-34.912, 10.359, 22.166], [-32.56, 6.807, 22.166], [-20.8, 7.991, 23.779], [-18.448, 11.543, 23.779], [-25.504, 7.991, 23.779], [-23.152, 11.543, 23.779], [-30.208, 7.991, 23.779], [-27.856, 11.543, 23.779], [-34.912, 7.991, 23.779], [-32.56, 11.543, 23.779], [-23.152, 9.175, 26.177], [-20.8, 12.727, 26.177], [-27.856, 9.175, 26.177], [-25.504, 12.727, 26.177], [-32.56, 9.175, 26.177], [-30.208, 12.727, 26.177], [-18.448, 9.175, 26.177], [-34.912, 12.727, 26.177], [-20.8, 10.359, 27.79], [-18.448, 6.807, 27.79], [-25.504, 10.359, 27.79], [-23.152, 6.807, 27.79], [-30.208, 10.359, 27.79], [-27.856, 6.807, 27.79], [-34.912, 10.359, 27.79], [-32.56, 6.807, 27.79]]}, "structure_relaxed_by_DFT": {"cell_angstrom": [[0.0, 7.105, 0.0], [-18.815, 0.0, 0.0], [0.0, 0.0, 33.29]], "elements": ["O", "O", "O", "O", "O", "O", "Y", "Y", "Y", "Y", "Y", "Y", "V", "V", "V", "O", "O", "O", "V", "V", "V", "O", "O", "O", "O", "O", "O", "O", "O", "O", "O", "O", "O", "O", "O", "O", "O", "O", "O", "O", "O", "O", "Y", "Y", "Y", "Y", "Y", "Y", "V", "V", "V", "V", "V", "V", "O", "O", "O", "O", "O", "O", "O", "O", "O", "O", "O", "O", "O", "O", "O", "O", "O", "O", "O", "O", "O", "O", "O", "O", "Y", "Y", "Y", "Y", "Y", "Y", "V", "V", "V", "V", "V", "V", "O", "O", "O", "O", "O", "O", "O", "O", "O", "O", "O", "O", "O", "O", "O", "O", "O", "O", "Bi", "Bi", "Bi", "Bi", "Bi", "Bi", "Bi", "Bi", "Bi", "Bi", "Bi", "Bi", "Bi", "Bi", "Bi", "Bi", "Bi", "Bi", "Bi", "Bi", "Bi", "Bi", "Bi", "Bi", "Bi", "Bi", "Bi", "Bi", "Bi", "Bi", "Bi", "Bi", "Bi", "Bi", "Bi", "Bi", "Bi", "Bi", "Bi", "Bi", "Bi", "Bi", "Bi", "Bi", "Bi", "Bi", "Bi", "Bi"], "positions_angstrom": [[-8.239, 0.005, 5.5], [-1.967, 0.005, 5.5], [-14.511, 0.005, 5.5], [-9.009, 3.553, 5.5], [-2.737, 3.553, 5.5], [-15.28, 3.553, 5.5], [-10.937, 3.552, 6.821], [-4.665, 3.552, 6.821], [-17.208, 3.552, 6.821], [-12.583, 0.001, 6.82], [-6.311, 0.001, 6.82], [-0.039, 0.001, 6.82], [-9.393, 0.001, 6.69], [-3.121, 0.001, 6.69], [-15.665, 0.001, 6.69], [-10.536, 5.805, 6.63], [-4.264, 5.805, 6.63], [-16.807, 5.805, 6.63], [-7.854, 3.554, 6.689], [-1.582, 3.554, 6.689], [-14.125, 3.554, 6.689], [-10.537, 1.301, 6.636], [-4.265, 1.301, 6.636], [-16.808, 1.301, 6.636], [-6.709, 2.254, 6.631], [-0.437, 2.254, 6.631], [-12.981, 2.254, 6.631], [-6.71, 4.854, 6.63], [-0.438, 4.854, 6.63], [-12.982, 4.854, 6.63], [-8.335, 7.101, 8.069], [-2.064, 7.101, 8.069], [-14.607, 7.101, 8.069], [-8.91, 3.553, 8.068], [-2.638, 3.553, 8.068], [-15.182, 3.553, 8.068], [-12.072, 7.104, 9.008], [-5.8, 7.104, 9.008], [-18.344, 7.104, 9.008], [-11.448, 3.552, 9.008], [-5.176, 3.552, 9.008], [-17.719, 3.552, 9.008], [-7.84, 0.0, 10.316], [-1.568, 0.0, 10.316], [-14.112, 0.0, 10.316], [-9.408, 3.552, 10.316], [-3.136, 3.552, 10.316], [-15.679, 3.552, 10.316], [-12.544, 3.552, 10.316], [-6.272, 3.552, 10.316], [0.0, 3.552, 10.316], [-10.976, 0.0, 10.316], [-4.704, 0.0, 10.316], [-17.247, 0.0, 10.316], [-7.362, 4.863, 10.316], [-1.09, 4.863, 10.316], [-13.633, 4.863, 10.316], [-9.886, 5.794, 10.316], [-3.614, 5.794, 10.316], [-16.158, 5.794, 10.316], [-7.362, 2.241, 10.316], [-1.09, 2.241, 10.316], [-13.633, 2.241, 10.316], [-9.886, 1.311, 10.316], [-3.614, 1.311, 10.316], [-16.158, 1.311, 10.316], [-11.446, 3.552, 11.63], [-5.177, 3.556, 11.632], [-17.719, 3.542, 11.631], [-12.071, -0.011, 11.631], [-5.798, 0.004, 11.632], [-18.344, -0.001, 11.63], [-8.913, 3.577, 12.547], [-2.646, 3.478, 12.559], [-15.187, 3.54, 12.557], [-8.328, 7.03, 12.56], [-2.061, 7.131, 12.547], [-14.601, 7.087, 12.558], [-10.953, 3.525, 13.814], [-4.677, 3.511, 13.827], [-17.227, 3.542, 13.828], [-12.561, 7.093, 13.829], [-6.296, 7.063, 13.827], [-0.019, 7.078, 13.814], [-9.392, 7.074, 13.919], [-3.12, 7.062, 13.908], [-15.658, 7.089, 13.921], [-7.852, 3.508, 13.906], [-1.581, 3.523, 13.918], [-14.13, 3.536, 13.92], [-10.521, 1.279, 13.894], [-4.252, 1.263, 14.045], [-16.791, 1.29, 13.961], [-6.717, 2.206, 13.883], [-0.44, 2.221, 14.031], [-12.99, 2.231, 13.966], [-10.532, 5.772, 14.03], [-4.255, 5.759, 13.884], [-16.799, 5.785, 13.974], [-6.72, 4.814, 14.042], [-0.451, 4.832, 13.89], [-12.996, 4.841, 13.967], [-8.263, 0.005, 15.146], [-1.976, -0.115, 15.123], [-14.521, -0.008, 15.145], [-8.994, 3.436, 15.123], [-2.707, 3.56, 15.146], [-15.266, 3.541, 15.145], [-20.785, 8.57, 17.668], [-18.414, 12.043, 17.596], [-25.436, 8.51, 17.624], [-23.219, 12.06, 17.622], [-30.241, 8.489, 17.595], [-27.876, 12.122, 17.666], [-34.965, 8.532, 17.618], [-32.508, 12.085, 17.62], [-23.15, 9.596, 19.341], [-20.8, 13.118, 19.218], [-27.858, 9.566, 19.218], [-25.507, 13.147, 19.335], [-32.577, 9.575, 19.252], [-30.222, 13.149, 19.359], [-18.435, 9.596, 19.357], [-34.897, 13.129, 19.254], [-20.803, 10.485, 21.97], [-18.451, 6.932, 21.97], [-25.506, 10.485, 21.97], [-23.155, 6.932, 21.97], [-30.21, 10.485, 21.97], [-27.858, 6.932, 21.97], [-34.914, 10.485, 21.97], [-32.562, 6.932, 21.97], [-20.803, 8.117, 23.582], [-18.451, 11.669, 23.582], [-25.506, 8.117, 23.582], [-23.155, 11.669, 23.582], [-30.21, 8.117, 23.582], [-27.858, 11.669, 23.582], [-34.914, 8.117, 23.582], [-32.562, 11.669, 23.582], [-23.155, 9.301, 25.981], [-20.803, 12.853, 25.981], [-27.858, 9.301, 25.981], [-25.506, 12.853, 25.981], [-32.562, 9.301, 25.981], [-30.21, 12.853, 25.981], [-18.451, 9.301, 25.981], [-34.914, 12.853, 25.981], [-20.803, 10.485, 27.594], [-18.451, 6.932, 27.594], [-25.506, 10.485, 27.594], [-23.155, 6.932, 27.594], [-30.21, 10.485, 27.594], [-27.858, 6.932, 27.594], [-34.914, 10.485, 27.594], [-32.562, 6.932, 27.594]]}, "run_times": ["search of a film's placings with PET-MAD (156 atoms): 136 s on 16 vCPUs (AMD EPYC).", "r²SCAN+rVV10 relaxation of a slab, 5 runs (48 to 156 atoms): 69 to 499 s each on 16 vCPUs (AMD EPYC).", "r²SCAN+rVV10 levels of a slab (156 atoms): 169 s on 16 vCPUs (AMD EPYC)."]}